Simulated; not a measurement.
{"formula": "AuSn4Se2S", "space_group": "P2/m", "property": "Bader charges", "method": {"name": "r²SCAN+rVV10, with Bader's analysis of the density", "program": "our DFT code", "known_error": "In our tests on over 100 crystals, our DFT code's and VASP's mean charges of an element differed by 0.01 e in the median, and by about 0.3 e at most, in perchlorates, where our DFT code's match a calculation with all the electrons."}, "notes": ["Sites are numbered by element in the order of the structure's list, and are given only where an element's atoms differ by 0.05 e or more.", "A Bader charge is not an oxidation state: in a salt it's usually smaller, and in an alloy it also counts how the atoms share the space.", "Our own script averages the atoms' charges, and gives any maximum of the density on a bond between two like atoms of a non-metal or metalloid to those atoms.", "Electrons between the atoms, as in an electride, count as an atom's unless the density has a maximum there.", "The values leave out spin–orbit coupling."], "structure": {"cell": {"a": 7.141, "b": 3.993, "c": 7.195, "beta": 107.92}, "sites": [["Au", "1a", 0, 0, 0], ["Sn", "2m", 0.234, 0, 0.7513], ["Sn", "2n", 0.2311, 0.5, 0.2411], ["Se", "1e", 0.5, 0.5, 0], ["Se", "1g", 0.5, 0, 0.5], ["S", "1f", 0, 0.5, 0.5]], "relaxed_in": "r²SCAN+rVV10", "starting_structure": "a calculated one from the Alexandria database"}, "values": {"mean_charges_e": {"Au": -0.9, "Sn": 0.91, "Se": -0.84, "S": -1.04}, "charges_of_unlike_sites_e": {"Sn1": 0.94, "Sn2": 0.87, "Se1": -0.91, "Se2": -0.78}, "mean_basin_volumes_Å3": {"Au": 26.4, "Sn": 21.7, "Se": 28.4, "S": 25.1}}, "ground_state": {"method": "r²SCAN+rVV10", "program": "our DFT code", "energy_above_hull_meV_per_atom": 77, "magnetic_order": "none"}, "run_times": {"this_property": ["Our DFT code, r²SCAN+rVV10 single point with Bader charges (8 atoms, 420 k-points): 15 s on 16 vCPUs (AMD EPYC)."]}}